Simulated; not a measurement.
{"film": "amorphous In–Ga oxide (In:Ga = 1:1)", "defect": "one H in an oxygen vacancy", "method": "Plane-wave PAW DFT in VASP 6.6.1, with the potentials In_d, Ga_d_GW, Zn, O and H, at 450 eV, in a periodic amorphous cell of about 72 metal atoms, made self-consistent at the one k-point (¼, ¼, ¼). Each run begins with a rough one in PBEsol, which in a charged cell gives a BRMIX warning, as it starts from neutral atoms. Every run is a single point at a structure that r²SCAN relaxed in our DFT code, in a cell that a learned potential had quenched. A defect's structure is a minimum from a search about one site. It needn't be the lowest there, nor its charge the stable one. The cell has one defect for about 100 O, and a uniform background cancels any charge. Its O are matched to the perfect film's by the least movement, which also names any vacant site, and a distance from the defect is from the nearest of that site and its H. r²SCAN and LAK are meta-GGAs, and HSE06 is a screened hybrid. A quadrupole coupling, as NMR sees it, is C_Q = eQV_zz/h, where V_zz is the largest principal value in size of the electric field gradient at the nucleus, with the atoms at rest and no spin. η is that tensor's asymmetry, from 0 to 1, and near 1 the sign of C_Q means little. Q is 2.85783 for ²H, −25.58 for ¹⁷O, 772 for ¹¹⁵In, 107 for ⁷¹Ga and 122 for ⁶⁷Zn, in mb (Pyykkö, Mol. Phys. 116, 1328, 2018), the last good to 8%. The cores are frozen, so their polarisation is left out. The atoms described are any H, any hydroxyl's O, the nearest metal to any H on metal and, where electrons are trapped, the nearby metal or pair of metals whose spheres gain most s electrons in r²SCAN. Beside an H, those must also match the metals that hold the electrons in our DFT code. If that leaves no O or no metal, the most changed one is added, which is that within 4 Å whose 1s level the defect moves most, up or down. In, Ga and Zn count as bonded to O within 2.65, 2.35 and 2.5 Å, and to H within 2.45, 2.2 and 2.25, and H to O within 1.3.", "film's_making": "The film is modelled by 8 cubic, periodic and stoichiometric cells of 180 atoms, with no surface and no hydrogen of their own. A learned potential cooled each from a melt, at 10 K/ps from 1,900 to 700 K, at no pressure. r²SCAN relaxed the cells to zero pressure, though a cube keeps a shear stress of about 1 GPa, and aged them: it put a vacancy (neutral, and +2) or a proton at each O, or a hydride beside each metal atom, relaxed, undid that and relaxed again, and kept any form that was over 0.04 eV lower with no O–O or metal–metal bond. A wider search can still find lower ones. A sputtered or ALD film isn't made so, and its structure may differ.", "known_errors": "Against PySCF's r²SCAN with all electrons in 11 small molecules, the gradients at In, Ga and Zn were on average 10 to 12% too small with the usual potentials, and 2 to 4% with semicore ones, which free the next s and p shells. With either they were about 4% too small at O, and 3% too large at H. In four cells of amorphous InGaZnO₄, semicore potentials raised In's by 10%, Ga's by 9% and Zn's by 4%. No value here is corrected for that. In five defects' cells with the usual potentials, a cutoff of 600 eV or four k-points moved an element's in r²SCAN by under 1% on average. No larger cell was tried, and no second code has repeated a film.", "lab_check": "Against seven measured couplings of Zn, Ga and O in crystalline oxides and hydroxides, r²SCAN's median miss was 20%, which misses our bar of 15%, LAK's 20% and HSE06's 18%. r²SCAN's were 20 to 26% too small at three Ga, 43% at the one Zn, and up to 17% too large at three O. With semicore potentials, which we tried afterwards, its median miss was 18%. We found none at In or H, or in a film.", "series": "Quadrupole couplings: single H atoms in oxygen vacancies in amorphous In–Ga oxide (In:Ga = 1:1)", "cell": {"name": "cell 2, site 102", "atoms_with_no_defect": "In36 Ga36 O108", "side_Å": 13.21, "film's_density_g/cm³": 6.02}, "charge": "+1", "hydrogen_is": "H on metal", "metals_about_the_vacant_site_in_the_perfect_film": "In3Ga", "atoms_within_4_Å_of_the_defect_or_described_below,_by_their_numbers_in_this_cell,_xyz_in_Å": "the vacant site: 0.02 -0.32 0.36; H 179: 0.00 0.00 0.00; Ga 38: -1.40 -0.10 -0.88; In 25: 0.72 1.74 0.56; O 121: -0.19 1.10 2.33; In 28: 0.23 -2.83 -0.01; O 110: -1.35 -1.91 -1.09; O 171: 1.64 -0.84 -1.89; O 82: -2.61 -0.10 0.77; O 97: -0.65 0.73 -2.52; O 157: -0.75 -2.42 1.95; In 33: -1.61 -0.48 2.57; O 127: -1.17 2.60 -0.51; O 122: 2.11 -2.33 0.66; O 92: 1.59 2.23 -1.25; Ga 53: 1.28 0.96 -2.61; O 151: 2.74 1.00 1.14; In 22: 2.68 -0.81 2.07; O 167: -2.90 0.86 -1.49; In 15: -3.14 2.06 0.29; Ga 67: -1.99 2.38 -2.43; O 83: 1.79 -1.27 3.82", "about_this_form": ["The perfect film here is a lower form of the cell, to which the search for this defect led."], "nuclei": [{"nucleus": "²H of atom 179", "is": "an H on metal", "neighbours_(and_how_many_O_each_metal_has)": "Ga at 1.66 Å (4 O), In at 1.96 Å (5 O); nearest O at 2.58 and 2.58 Å", "C_Q_MHz": {"r²SCAN": 0.061, "LAK": 0.063, "HSE06": 0.063}, "η": {"r²SCAN": 0.45, "LAK": 0.45, "HSE06": 0.46}}, {"nucleus": "¹⁷O of atom 121", "is": "the most changed O within 4 Å", "neighbours_(and_how_many_O_each_metal_has)": "In at 2.08 Å (5 O), In at 2.09 Å (5 O), In at 2.14 Å (6 O)", "from_the_defect_Å": 2.43, "in_the_perfect_film": "In at 2.05 Å (5 O), In at 2.09 Å (6 O), In at 2.09 Å (6 O)", "moved_from_there_Å": 0.26, "in_the_perfect_film_in_r²SCAN": {"C_Q_MHz": 4.09, "η": 0.58}, "C_Q_MHz": {"r²SCAN": 4.92, "LAK": 4.52, "HSE06": 5.22}, "η": {"r²SCAN": 0.55, "LAK": 0.55, "HSE06": 0.54}}, {"nucleus": "⁷¹Ga of atom 38", "is": "the nearest metal to an H on metal", "neighbours": "O at 1.82, 1.89, 1.98 and 2.05 Å; H at 1.66 Å; nearest metal Ga at 2.98 Å", "from_the_defect_Å": 1.66, "in_the_perfect_film": "O at 1.82, 1.88, 1.90, 2.00 and 2.08 Å; nearest metal Ga at 2.99 Å", "moved_from_there_Å": 0.08, "in_the_perfect_film_in_r²SCAN": {"C_Q_MHz": -16.5, "η": 0.6}, "C_Q_MHz": {"r²SCAN": -15.4, "LAK": -15.4, "HSE06": -15.6}, "η": {"r²SCAN": 0.45, "LAK": 0.46, "HSE06": 0.48}}], "other_atoms_within_4_Å": {"columns": "the atom (and its neighbours), its distance from the defect in Å, C_Q in MHz in the perfect film in r²SCAN, the same here in r²SCAN, LAK and HSE06, and η here in r²SCAN", "rows": ["In 25 (5 O and 1 H, was 6 O) 1.96 -268 -285 -285 -304 0.34", "In 28 (5 O, was 6 O) 2.54 -185 -138 -138 -145 0.15", "O 110 (In2Ga) 2.55 4.10 5.16 4.84 5.37 0.02", "O 171 (InGa2) 2.64 4.42 4.05 3.87 4.17 0.41", "O 82 (In3Ga) 2.67 2.14 -1.40 -1.40 -1.45 0.79", "O 97 (InGa3) 2.70 2.20 2.30 2.18 2.38 0.78", "O 157 (In3Ga) 2.74 -1.81 -1.38 -1.31 -1.42 0.86", "In 33 (6 O) 2.75 -161 -187 -188 -197 0.51", "O 127 (In3Ga) 2.90 1.69 2.01 1.99 2.03 0.75", "O 122 (In2Ga) 2.91 5.03 5.38 4.99 5.66 0.19", "O 92 (InGa2) 3.01 5.09 5.22 4.87 5.44 0.72", "Ga 53 (5 O) 3.06 17.7 16.8 17.0 17.4 0.80", "O 151 (In2Ga) 3.13 5.67 5.81 5.35 6.11 0.56", "In 22 (4 O) 3.20 254 271 269 286 0.52", "O 167 (In2Ga2) 3.37 2.16 2.18 2.10 2.25 0.30", "In 15 (7 O, was 6 O) 3.77 -225 -219 -218 -231 0.44", "Ga 67 (6 O) 3.94 -15.8 -15.0 -15.2 -15.6 0.56", "O 83 (In2Ga) 4.00 5.21 5.47 5.13 5.71 0.22"]}, "run_times": ["r²SCAN ground state, with core levels and field gradients, in VASP, 2 runs (180 atoms): 467 to 718 s each on 16 vCPUs (AMD EPYC, Intel Xeon).", "LAK ground state, with core levels and field gradients, in VASP (180 atoms): 1,210 s on 16 vCPUs (AMD EPYC).", "HSE06 ground state, with core levels and field gradients, in VASP (180 atoms): 3,018 s on 16 vCPUs (Intel Xeon)."]}